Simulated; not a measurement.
{"formula": "BiInO4", "space_group": "P2/c", "property": "effective masses", "method": {"name": "r²SCAN without spin–orbit coupling or phonons, as the bare bands' conductivity masses, averaged over each edge's carriers at 300 K", "program": "The DFT code and BoltzTraP2 26.3.1"}, "notes": ["A carrier's mass is the harmonic mean over directions.", "The distance to the next band is the least at one k-point, among the states within 0.1 eV of the edge.", "Spin–orbit coupling on its heavy atoms can change the masses markedly.", "Coordinates of k are in the reciprocal axes of the conventional cell.", "The remaining notes are on the crystal's structure and ground state.", "The ground state's two gaps alone don't show whether spin–orbit coupling has inverted the bands.", "The gap of an oxide of Zn, Cd, In or tetravalent Sn in r²SCAN is often half the real one."], "caution": "Some of these results are doubtful; see the notes after them.", "values": {"electron_mass_mₑ": 0.14, "electron_masses_by_direction_mₑ": {"at 4° from a": 0.13, "at 4° from the normal to the ab plane": 0.15, "along b": 0.15}, "electron_density_of_states_mass_mₑ": 0.13, "effective_density_of_conduction_states_at_300_K_per_cm3": 1.2e+18, "conduction_bottom_at": "Γ", "distance_to_the_next_conduction_band_eV": 3.26, "hole_mass_mₑ": 4.6, "hole_masses_by_direction_mₑ": {"at 37° from a": 2.2, "along b": 9.1, "at 37° from the normal to the ab plane": 13}, "hole_density_of_states_mass_mₑ": 9.5, "effective_density_of_valence_states_at_300_K_per_cm3": 7.4e+20, "valence_top_at": "near k = (0.07, 0.5, 0.2)", "distance_to_the_next_valence_band_eV": 0.02}, "structure": {"cell": {"a": 4.947, "b": 5.876, "c": 5.395, "beta": 91.66}, "sites": [["Bi", "2e", 0, 0.1746, 0.25], ["In", "2f", 0.5, 0.6725, 0.25], ["O", "4g", 0.2277, 0.0991, 0.9301], ["O", "4g", 0.2663, 0.3965, 0.4183]], "relaxed_in": "r²SCAN", "starting_structure": "a calculated one from the Open Quantum Materials Database"}, "ground_state": {"method": "r²SCAN", "program": "dft", "energy_above_hull_meV_per_atom": 28, "magnetic_order": "none"}, "notes_on_the_results": {"notes": ["The gap of these bands, 0.23 eV, is well under HSE06's with spin–orbit coupling, 1.15, so a light band's mass is probably too light."], "on_the_method": {"known_error": "We have no test on bands as narrow as its holes', whose masses depend strongly on the functional, and whose real carriers often hop as small polarons."}}, "run_times": {"this_property": ["r²SCAN single point with band energies, 5 runs (12 atoms, 144 k-points): from 6 s (bands at 102 k-points) to 11 s (bands at 320 k-points) on 16 vCPUs (AMD EPYC), summing to 47 s.", "r²SCAN single point with band energies (12 atoms, 144 k-points, bands at 1 k-point): 9 s on 4 vCPUs (AMD EPYC).", "BoltzTraP2, band interpolation and Boltzmann transport (12 atoms, 7 bands, 615 irreducible k-points): 12 s on 4 vCPUs (Intel Xeon).", "Together these used 14 vCPU-minutes."]}}